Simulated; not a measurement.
{"series": "The cleavage of C54 TiGe2", "what_changes": "the plane", "about": "These values are gathered from the members' own records, and the series may have further members that aren't given here. A pair of members is compared in the methods that have both. The methods disagree on it if two put it in opposite orders, each by more than any stated margin, and it's otherwise too close to tell if one is within that margin. Signs are counted likewise. A percentage is null where the mean size is within the margin. Agreement between methods doesn't show that they're right.", "quantities": [{"quantity": "the lowest relaxed work of separation, in J/m²", "methods_and_checks": ["The work of separation is the energy to part the crystal at a cut, per unit area, and so is the sum of the two new faces' energies. The rigid one moves the two sides apart with no atom relaxed, and the traction is its slope with the opening. r²SCAN relaxed a member in VASP 6.6.1 (a patched build), and any other functional is a single point on its structures, strained to its own lattice but for HSE06 and r²SCAN+rVV10. The main method missed its check against published measurements, most of them taken from abstracts or at second hand: Griffith's toughness was off by 64% (1.3 MPa√m) at the median of 12 measured planes of metallic crystals, and too low in 9, as plastic flow adds to the real one, and the order was right in 60% of the pairs whose measurements differ by over 30%. The plane of lowest toughness was one that is seen to cleave most readily in 36 of 47 crystals."], "members": [{"member": "(0 0 1)", "note": "r²SCAN gave no elastic constants, so there is no toughness. Its run crashed, or ran out of time or memory. Atoms over 2 Å below the wider slab's faces moved by up to 1.5 Å, which in a metastable crystal may begin another phase. Part of the gain would then be the crystal's, and grow with the slab's thickness.", "r2SCAN": 3.06, "PBEsol": 3.53, "RPBE": 2.58, "r2SCAN+rVV10": 3.6}, {"member": "(1 0 1)", "note": "r²SCAN gave no elastic constants, so there is no toughness. Its run crashed, or ran out of time or memory.", "r2SCAN": 2.81, "PBEsol": 3.3, "RPBE": 2.3, "r2SCAN+rVV10": 3.34}], "agreement": {"margin": 0.03, "all methods": {"on_each_member's_sign": {"agree": 2, "disagree": 0}, "on_each_pair's_order": {"agree": 1, "disagree": 0}}, "PBEsol against r2SCAN": {"on_each_member's_sign": {"agree": 2, "disagree": 0}, "on_each_pair's_order": {"agree": 1, "disagree": 0}, "mean_difference": 0.48, "mean_absolute_difference_as_percent_of_the_mean_size": 16.4, "mean_absolute_difference_in_changes_between_members_as_percent_of_their_mean_size": 8.0}, "RPBE against r2SCAN": {"on_each_member's_sign": {"agree": 2, "disagree": 0}, "on_each_pair's_order": {"agree": 1, "disagree": 0}, "mean_difference": -0.495, "mean_absolute_difference_as_percent_of_the_mean_size": 16.9, "mean_absolute_difference_in_changes_between_members_as_percent_of_their_mean_size": 12.0}, "r2SCAN+rVV10 against r2SCAN": {"on_each_member's_sign": {"agree": 2, "disagree": 0}, "on_each_pair's_order": {"agree": 1, "disagree": 0}, "mean_difference": 0.535, "mean_absolute_difference_as_percent_of_the_mean_size": 18.2, "mean_absolute_difference_in_changes_between_members_as_percent_of_their_mean_size": 4.0}}}, {"quantity": "the rigid work of separation, in J/m²", "methods_and_checks": ["The work of separation is the energy to part the crystal at a cut, per unit area, and so is the sum of the two new faces' energies. The rigid one moves the two sides apart with no atom relaxed, and the traction is its slope with the opening. r²SCAN relaxed a member in VASP 6.6.1 (a patched build), and any other functional is a single point on its structures, strained to its own lattice but for HSE06 and r²SCAN+rVV10. The main method missed its check against published measurements, most of them taken from abstracts or at second hand: Griffith's toughness was off by 64% (1.3 MPa√m) at the median of 12 measured planes of metallic crystals, and too low in 9, as plastic flow adds to the real one, and the order was right in 60% of the pairs whose measurements differ by over 30%. The plane of lowest toughness was one that is seen to cleave most readily in 36 of 47 crystals."], "members": [{"member": "(0 0 1)", "note": "r²SCAN gave no elastic constants, so there is no toughness. Its run crashed, or ran out of time or memory. Atoms over 2 Å below the wider slab's faces moved by up to 1.5 Å, which in a metastable crystal may begin another phase. Part of the gain would then be the crystal's, and grow with the slab's thickness.", "r2SCAN": 3.46, "PBEsol": 3.64, "RPBE": 2.81, "r2SCAN+rVV10": 3.94}, {"member": "(1 0 1)", "note": "r²SCAN gave no elastic constants, so there is no toughness. Its run crashed, or ran out of time or memory.", "r2SCAN": 3.3, "PBEsol": 3.62, "RPBE": 2.69, "r2SCAN+rVV10": 3.8}], "agreement": {"margin": 0.03, "all methods": {"on_each_member's_sign": {"agree": 2, "disagree": 0}, "on_each_pair's_order": {"agree": 0, "disagree": 0, "too_close_to_tell": 1}}, "PBEsol against r2SCAN": {"on_each_member's_sign": {"agree": 2, "disagree": 0}, "on_each_pair's_order": {"agree": 0, "disagree": 0, "too_close_to_tell": 1}, "mean_difference": 0.25, "mean_absolute_difference_as_percent_of_the_mean_size": 7.4, "mean_absolute_difference_in_changes_between_members_as_percent_of_their_mean_size": 87.5}, "RPBE against r2SCAN": {"on_each_member's_sign": {"agree": 2, "disagree": 0}, "on_each_pair's_order": {"agree": 1, "disagree": 0}, "mean_difference": -0.63, "mean_absolute_difference_as_percent_of_the_mean_size": 18.6, "mean_absolute_difference_in_changes_between_members_as_percent_of_their_mean_size": 25.0}, "r2SCAN+rVV10 against r2SCAN": {"on_each_member's_sign": {"agree": 2, "disagree": 0}, "on_each_pair's_order": {"agree": 1, "disagree": 0}, "mean_difference": 0.49, "mean_absolute_difference_as_percent_of_the_mean_size": 14.5, "mean_absolute_difference_in_changes_between_members_as_percent_of_their_mean_size": 12.5}}}, {"quantity": "the peak of the rigid traction, in GPa", "methods_and_checks": ["The work of separation is the energy to part the crystal at a cut, per unit area, and so is the sum of the two new faces' energies. The rigid one moves the two sides apart with no atom relaxed, and the traction is its slope with the opening. r²SCAN relaxed a member in VASP 6.6.1 (a patched build), and any other functional is a single point on its structures, strained to its own lattice but for HSE06 and r²SCAN+rVV10. The main method missed its check against published measurements, most of them taken from abstracts or at second hand: Griffith's toughness was off by 64% (1.3 MPa√m) at the median of 12 measured planes of metallic crystals, and too low in 9, as plastic flow adds to the real one, and the order was right in 60% of the pairs whose measurements differ by over 30%. The plane of lowest toughness was one that is seen to cleave most readily in 36 of 47 crystals."], "members": [{"member": "(0 0 1)", "note": "r²SCAN gave no elastic constants, so there is no toughness. Its run crashed, or ran out of time or memory. Atoms over 2 Å below the wider slab's faces moved by up to 1.5 Å, which in a metastable crystal may begin another phase. Part of the gain would then be the crystal's, and grow with the slab's thickness.", "r2SCAN": 28.4, "PBEsol": 29.2, "RPBE": 24.0, "r2SCAN+rVV10": 29.6}, {"member": "(1 0 1)", "note": "r²SCAN gave no elastic constants, so there is no toughness. Its run crashed, or ran out of time or memory.", "r2SCAN": 23.8, "PBEsol": 24.8, "RPBE": 20.1, "r2SCAN+rVV10": 24.9}], "agreement": {"margin": 0.3, "all methods": {"on_each_member's_sign": {"agree": 2, "disagree": 0}, "on_each_pair's_order": {"agree": 1, "disagree": 0}}, "PBEsol against r2SCAN": {"on_each_member's_sign": {"agree": 2, "disagree": 0}, "on_each_pair's_order": {"agree": 1, "disagree": 0}, "mean_difference": 0.9, "mean_absolute_difference_as_percent_of_the_mean_size": 3.4, "mean_absolute_difference_in_changes_between_members_as_percent_of_their_mean_size": 4.3}, "RPBE against r2SCAN": {"on_each_member's_sign": {"agree": 2, "disagree": 0}, "on_each_pair's_order": {"agree": 1, "disagree": 0}, "mean_difference": -4.05, "mean_absolute_difference_as_percent_of_the_mean_size": 15.5, "mean_absolute_difference_in_changes_between_members_as_percent_of_their_mean_size": 15.2}, "r2SCAN+rVV10 against r2SCAN": {"on_each_member's_sign": {"agree": 2, "disagree": 0}, "on_each_pair's_order": {"agree": 1, "disagree": 0}, "mean_difference": 1.15, "mean_absolute_difference_as_percent_of_the_mean_size": 4.4, "mean_absolute_difference_in_changes_between_members_as_percent_of_their_mean_size": 2.2}}}]}